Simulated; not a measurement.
{"formula": "C4H4Mo2N2O6", "space_group": "Pbca", "property": "orbital make-up of the electronic states", "method": {"name": "r²SCAN+rVV10, with Löwdin's projections of the states", "program": "our DFT code", "known_error": "In our tests on 61 crystals, our DFT code and VASP agreed within 0.05 eV on a centre and 1 point on a share nine times in ten, but another choice of orbitals often changes a share by 10 to 60% of itself, and typically moves a centre by 0.1 eV, or by 0.3 for an early metal's d and 0.7 for a metal's p."}, "notes": ["Our DFT code projects the states on free atoms' orbitals, made orthogonal by Löwdin's method, and our own script averages over energy, so counts and shares are approximate.", "A shell's centre is the mean energy of the middle 80% of its filled states, over all its element's atoms, and its marks are the means around their 10% and 90% points. Its count includes its share of the bonds, so a formally empty shell has one too.", "Energies are from the valence-band top, and states are counted down to −12 eV. A shell may have gaps between its marks, so its centre is a mean and needn't be a level. Weight in a distant band can pull a mark far out, and the centre too.", "The shares of the highest filled and the lowest empty state are means over any states that are degenerate with them. Those within 0.3 eV can differ, since a flatter band nearby can outweigh that state.", "The rest of the states lies in shells that aren't named, such as most elements' outer s, or in no orbital, as between the atoms. Most metals' empty p shells aren't projected on, so their neighbours' counts and shares take in part of that weight.", "The remaining notes are on the crystal's structure and ground state.", "The gap in r²SCAN+rVV10 is typically 20 to 30% too narrow, by our tests."], "caution": "Some of these results are doubtful; see the notes after them.", "structure": {"cell": {"a": 7.395, "b": 13.914, "c": 7.64}, "sites": [["Mo", "8c", 0.0527, 0.2265, 0.034], ["C", "8c", 0.0905, 0.5518, 0.8813], ["C", "8c", 0.1216, 0.0459, 0.4011], ["O", "8c", 0.0436, 0.2473, 0.2629], ["O", "8c", 0.0556, 0.1049, 0.0187], ["O", "8c", 0.2052, 0.7454, 0.4999], ["N", "8c", 0.0306, 0.0974, 0.5192], ["H", "8c", 0.1633, 0.594, 0.7852], ["H", "8c", 0.2211, 0.0831, 0.3224]], "relaxed_in": "r²SCAN+rVV10", "starting_structure": "a measured one from the Crystallography Open Database"}, "values": {"filled_shells": {"Mo 4d": {"electrons_per_atom": 3.4, "centre_eV": -4.35, "lower_mark_eV": -6.1, "upper_mark_eV": -2.9}, "C 2p": {"electrons_per_atom": 2.7, "centre_eV": -5.19, "lower_mark_eV": -10.1, "upper_mark_eV": -0.8}, "O 2p": {"electrons_per_atom": 4.7, "centre_eV": -2.68, "lower_mark_eV": -5.3, "upper_mark_eV": -0.9}, "N 2p": {"electrons_per_atom": 3.6, "centre_eV": -4.38, "lower_mark_eV": -9.9, "upper_mark_eV": -1.0}, "H 1s": {"electrons_per_atom": 0.7, "centre_eV": -5.84, "lower_mark_eV": -10.1, "upper_mark_eV": -3.0}}, "shares_within_0.3_eV_of_the_valence_band_top_percent": {"O 2p": 99, "the rest": 1}, "shares_within_0.3_eV_of_the_conduction_band_bottom_percent": {"Mo 4d": 78, "O 2p": 20, "the rest": 3}, "shares_of_the_highest_filled_state_percent": {"O 2p": 99, "the rest": 1}, "shares_of_the_lowest_empty_state_percent": {"Mo 4d": 81, "O 2p": 17, "the rest": 3}}, "ground_state": {"method": "r²SCAN+rVV10", "program": "our DFT code", "energy_above_hull_meV_per_atom": 180, "magnetic_order": "none"}, "notes_on_the_results": {"notes": ["What a shell has below the lowest energy that is counted, as in the 2s bands of N, O and F, is left out, so its count can be short. That limit may run through a band here, so the marks and centres of C 2p and H 1s may depend on it."]}, "run_times": {"this_property": ["Our DFT code, r²SCAN+rVV10 single point with density of states (72 atoms, 48 k-points, 256-point k-mesh for the density of states): 3.1 min on 16 vCPUs (AMD EPYC)."]}}